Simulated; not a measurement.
{"series": "The ions of TaH₂₋ₙFₙ, in the gas", "what_changes": "the number of H ligands that F replaces, n", "about": "These values are gathered from the members' own records, and the series may have further members that aren't given here. A pair of members is compared in the methods that have both. The methods disagree on it if two put it in opposite orders, each by more than any stated margin, and it's otherwise too close to tell if one is within that margin. Signs are counted likewise. A percentage is null where the mean size is within the margin. Agreement between methods doesn't show that they're right.", "quantities": [{"quantity": "the vertical ionisation energy, in eV", "methods_and_checks": ["Single points in PySCF, in a triple-zeta basis with diffuse functions (quadruple zeta for CCSD(T)), on ωB97X-D3(BJ) structures, with a shared spin–orbit shift and, unless the value is vertical, zero-point energy. A member may never have been made. The check that follows covers only the members that are marked as within it. On 24 measured vertical ionisation energies of transition metals' compounds (d⁰ and d¹⁰ halides and oxides, metallocenes and two carbonyls), ωB97M-V is off by a mean of 0.22 eV (2.3%), which passes the limit of 5% that was set beforehand, as do its trends."], "members": [{"member": "TaH2", "note": "The doublet of TaH2 lies too close to its quartet to be sure of its spin.", "ωB97M-V": 7.46, "PBE0-D3(BJ)": 7.56, "r²SCAN-D4": 7.59, "B2GP-PLYP-D3(BJ)": 7.4, "CCSD(T)": 7.44}, {"member": "TaHF", "note": "The doublet of TaHF lies too close to its quartet to be sure of its spin.", "ωB97M-V": 7.84, "PBE0-D3(BJ)": 7.95, "r²SCAN-D4": 7.91, "B2GP-PLYP-D3(BJ)": 7.8, "CCSD(T)": 7.85}, {"member": "TaF2", "note": "The methods disagree on the spin of TaF2: the doublet is lower in ωB97M-V, by up to 0.05 eV. The relaxed TaF2 is taken as the quartet in every method.", "ωB97M-V": 8.45, "PBE0-D3(BJ)": 8.6, "r²SCAN-D4": 8.54, "B2GP-PLYP-D3(BJ)": 8.41, "CCSD(T)": 8.46}], "agreement": {"margin": 0.05, "all methods": {"on_each_member's_sign": {"agree": 3, "disagree": 0}, "on_each_pair's_order": {"agree": 3, "disagree": 0}}, "PBE0-D3(BJ) against ωB97M-V": {"on_each_member's_sign": {"agree": 3, "disagree": 0}, "on_each_pair's_order": {"agree": 3, "disagree": 0}, "mean_difference": 0.12, "mean_absolute_difference_as_percent_of_the_mean_size": 1.5, "mean_absolute_difference_in_changes_between_members_as_percent_of_their_mean_size": 5.1}, "r²SCAN-D4 against ωB97M-V": {"on_each_member's_sign": {"agree": 3, "disagree": 0}, "on_each_pair's_order": {"agree": 3, "disagree": 0}, "mean_difference": 0.0967, "mean_absolute_difference_as_percent_of_the_mean_size": 1.2, "mean_absolute_difference_in_changes_between_members_as_percent_of_their_mean_size": 6.1}, "B2GP-PLYP-D3(BJ) against ωB97M-V": {"on_each_member's_sign": {"agree": 3, "disagree": 0}, "on_each_pair's_order": {"agree": 3, "disagree": 0}, "mean_difference": -0.0467, "mean_absolute_difference_as_percent_of_the_mean_size": 0.6, "mean_absolute_difference_in_changes_between_members_as_percent_of_their_mean_size": 2.0}, "CCSD(T) against ωB97M-V": {"on_each_member's_sign": {"agree": 3, "disagree": 0}, "on_each_pair's_order": {"agree": 3, "disagree": 0}, "mean_difference": 0.0, "mean_absolute_difference_as_percent_of_the_mean_size": 0.2, "mean_absolute_difference_in_changes_between_members_as_percent_of_their_mean_size": 3.0}}}, {"quantity": "the adiabatic ionisation energy, in eV", "methods_and_checks": ["Single points in PySCF, in a triple-zeta basis with diffuse functions (quadruple zeta for CCSD(T)), on ωB97X-D3(BJ) structures, with a shared spin–orbit shift and, unless the value is vertical, zero-point energy. A member may never have been made. Each ion has the lowest form that any start reached. Other isomers weren't searched for, and may lie lower. The check that follows covers only the members that are marked as within it. On 23 measured adiabatic ionisation energies of transition metals' compounds (small oxides, carbonyls, Cp compounds and three monofluorides), ωB97M-V is off by a mean of 0.22 eV (2.9%), which passes the limit of 5% that was set beforehand, as do its trends."], "members": [{"member": "TaH2", "note": "The doublet of TaH2 lies too close to its quartet to be sure of its spin.", "ωB97M-V": 7.34, "PBE0-D3(BJ)": 7.46, "r²SCAN-D4": 7.48, "B2GP-PLYP-D3(BJ)": 7.3, "CCSD(T)": 7.35}, {"member": "TaHF", "note": "The doublet of TaHF lies too close to its quartet to be sure of its spin.", "ωB97M-V": 7.51, "PBE0-D3(BJ)": 7.6, "r²SCAN-D4": 7.56, "B2GP-PLYP-D3(BJ)": 7.5, "CCSD(T)": 7.56}, {"member": "TaF2", "note": "The methods disagree on the spin of TaF2: the doublet is lower in ωB97M-V, by up to 0.05 eV. The relaxed TaF2 is taken as the quartet in every method.", "ωB97M-V": 7.99, "PBE0-D3(BJ)": 8.1, "r²SCAN-D4": 8.02, "B2GP-PLYP-D3(BJ)": 8.04, "CCSD(T)": 8.11}], "agreement": {"margin": 0.05, "all methods": {"on_each_member's_sign": {"agree": 3, "disagree": 0}, "on_each_pair's_order": {"agree": 3, "disagree": 0}}, "PBE0-D3(BJ) against ωB97M-V": {"on_each_member's_sign": {"agree": 3, "disagree": 0}, "on_each_pair's_order": {"agree": 3, "disagree": 0}, "mean_difference": 0.107, "mean_absolute_difference_as_percent_of_the_mean_size": 1.4, "mean_absolute_difference_in_changes_between_members_as_percent_of_their_mean_size": 4.6}, "r²SCAN-D4 against ωB97M-V": {"on_each_member's_sign": {"agree": 3, "disagree": 0}, "on_each_pair's_order": {"agree": 3, "disagree": 0}, "mean_difference": 0.0733, "mean_absolute_difference_as_percent_of_the_mean_size": 1.0, "mean_absolute_difference_in_changes_between_members_as_percent_of_their_mean_size": 16.9}, "B2GP-PLYP-D3(BJ) against ωB97M-V": {"on_each_member's_sign": {"agree": 3, "disagree": 0}, "on_each_pair's_order": {"agree": 3, "disagree": 0}, "mean_difference": 0.0, "mean_absolute_difference_as_percent_of_the_mean_size": 0.4, "mean_absolute_difference_in_changes_between_members_as_percent_of_their_mean_size": 13.8}, "CCSD(T) against ωB97M-V": {"on_each_member's_sign": {"agree": 3, "disagree": 0}, "on_each_pair's_order": {"agree": 3, "disagree": 0}, "mean_difference": 0.06, "mean_absolute_difference_as_percent_of_the_mean_size": 0.8, "mean_absolute_difference_in_changes_between_members_as_percent_of_their_mean_size": 16.9}}}, {"quantity": "the adiabatic electron affinity, in eV", "methods_and_checks": ["Single points in PySCF, in a triple-zeta basis with diffuse functions (quadruple zeta for CCSD(T)), on ωB97X-D3(BJ) structures, with a shared spin–orbit shift and, unless the value is vertical, zero-point energy. A member may never have been made. Each ion has the lowest form that any start reached. Other isomers weren't searched for, and may lie lower. The check that follows covers only the members that are marked as within it. On 36 measured adiabatic electron affinities of transition metals' compounds (mostly oxides and carbonyls, with only two halides), ωB97M-V is off by a mean of 0.20 eV (9.8%), which passes the limit of 12% that was set beforehand, as do its trends."], "members": [{"member": "TaH2", "note": "The methods disagree on the spin of TaH2⁻: the quintet is lower in PBE0-D3(BJ) and r²SCAN-D4, by up to 0.20 eV. The relaxed TaH2⁻ is taken as the triplet in every method. In r²SCAN-D4 the vertical affinity is above the adiabatic one, by up to 0.13 eV in electronic energy, which a method's own lowest structures and states couldn't give. These are single points on ωB97X-D3(BJ)'s, so at least one of the two values is poor there. Its own record has more doubts.", "ωB97M-V": 0.91, "PBE0-D3(BJ)": 0.79, "r²SCAN-D4": 0.77, "B2GP-PLYP-D3(BJ)": 0.82, "CCSD(T)": 1.06}, {"member": "TaHF", "note": "The doublet of TaHF lies too close to its quartet to be sure of its spin. In the reference determinant of B2GP-PLYP-D3(BJ), TaHF⁻ is a mixture of spins (⟨S²⟩ is 2.18, against 2.00 for a pure triplet), which makes B2GP-PLYP-D3(BJ) less sure.", "ωB97M-V": 1.17, "PBE0-D3(BJ)": 0.95, "r²SCAN-D4": 0.87, "B2GP-PLYP-D3(BJ)": 1.07, "CCSD(T)": 1.21}, {"member": "TaF2", "note": "The methods disagree on the spin of TaF2: the doublet is lower in ωB97M-V, by up to 0.05 eV. The relaxed TaF2 is taken as the quartet in every method. The methods disagree on the spin of TaF2⁻: the singlet is lower in r²SCAN-D4, by up to 0.10 eV. The relaxed TaF2⁻ is taken as the triplet in every method.", "ωB97M-V": 1.52, "PBE0-D3(BJ)": 1.21, "r²SCAN-D4": 1.07, "B2GP-PLYP-D3(BJ)": 1.39, "CCSD(T)": 1.46}], "agreement": {"margin": 0.05, "all methods": {"on_each_member's_sign": {"agree": 3, "disagree": 0}, "on_each_pair's_order": {"agree": 3, "disagree": 0}}, "PBE0-D3(BJ) against ωB97M-V": {"on_each_member's_sign": {"agree": 3, "disagree": 0}, "on_each_pair's_order": {"agree": 3, "disagree": 0}, "mean_difference": -0.217, "mean_absolute_difference_as_percent_of_the_mean_size": 18.1, "mean_absolute_difference_in_changes_between_members_as_percent_of_their_mean_size": 31.1}, "r²SCAN-D4 against ωB97M-V": {"on_each_member's_sign": {"agree": 3, "disagree": 0}, "on_each_pair's_order": {"agree": 3, "disagree": 0}, "mean_difference": -0.297, "mean_absolute_difference_as_percent_of_the_mean_size": 24.7, "mean_absolute_difference_in_changes_between_members_as_percent_of_their_mean_size": 50.8}, "B2GP-PLYP-D3(BJ) against ωB97M-V": {"on_each_member's_sign": {"agree": 3, "disagree": 0}, "on_each_pair's_order": {"agree": 3, "disagree": 0}, "mean_difference": -0.107, "mean_absolute_difference_as_percent_of_the_mean_size": 8.9, "mean_absolute_difference_in_changes_between_members_as_percent_of_their_mean_size": 6.6}, "CCSD(T) against ωB97M-V": {"on_each_member's_sign": {"agree": 3, "disagree": 0}, "on_each_pair's_order": {"agree": 3, "disagree": 0}, "mean_difference": 0.0433, "mean_absolute_difference_as_percent_of_the_mean_size": 6.9, "mean_absolute_difference_in_changes_between_members_as_percent_of_their_mean_size": 34.4}}}, {"quantity": "the peak of the total cross section for ionisation by electrons, in Å²", "methods_and_checks": ["The binary-encounter-Bethe (BEB) model, on PySCF's Hartree–Fock orbitals with its threshold moved to DFT's ionisation energy, or on G₀W₀'s levels from ωB97X-D3(BJ). Both have core potentials beyond Ne. On 1 measured peak cross section of a transition metal's compound, BEB on Hartree–Fock's levels is off by 0.30 Å² (2.0%), but that is too few to judge."], "members": [{"member": "TaH2", "note": "The doublet of TaH2 lies too close to its quartet to be sure of its spin.", "BEB on Hartree–Fock's levels": 7.24, "BEB on G₀W₀'s levels": 7.98}, {"member": "TaHF", "note": "The doublet of TaHF lies too close to its quartet to be sure of its spin.", "BEB on Hartree–Fock's levels": 6.66, "BEB on G₀W₀'s levels": 7.63}, {"member": "TaF2", "note": "The methods disagree on the spin of TaF2: the doublet is lower in ωB97M-V, by up to 0.05 eV. The relaxed TaF2 is taken as the quartet in every method.", "BEB on Hartree–Fock's levels": 6.74, "BEB on G₀W₀'s levels": 7.66}], "agreement": {"BEB on G₀W₀'s levels against BEB on Hartree–Fock's levels": {"on_each_member's_sign": {"agree": 3, "disagree": 0}, "on_each_pair's_order": {"agree": 3, "disagree": 0}, "mean_difference": 0.877, "mean_absolute_difference_as_percent_of_the_mean_size": 12.7, "mean_absolute_difference_in_changes_between_members_as_percent_of_their_mean_size": 39.7}}}, {"quantity": "the mean static electronic polarisability, in Å³", "methods_and_checks": ["ωB97M-V without its VV10 term, in PySCF, with all electrons in x2c-TZVPPall and diffuse functions. The polarisability is the electronic part alone, from the dipole in small static fields. The check that follows covers only the members that are marked as within it. On 16 measured polarisabilities (of hydrides, halides, three metallocenes and OsO4), ωB97M-V is off by a mean of 0.31 Å³ (3.6%), which passes the limit of 6% that was set beforehand, as do its trends."], "members": [{"member": "TaH2", "note": "The doublet of TaH2 lies too close to its quartet to be sure of its spin.", "ωB97M-V": 9.47}, {"member": "TaHF", "note": "The doublet of TaHF lies too close to its quartet to be sure of its spin.", "ωB97M-V": 8.54}, {"member": "TaF2", "note": "The methods disagree on the spin of TaF2: the doublet is lower in ωB97M-V, by up to 0.05 eV. The relaxed TaF2 is taken as the quartet in every method.", "ωB97M-V": 7.6}]}]}